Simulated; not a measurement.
{"formula": "Nb2Ni3Zn", "space_group": "Fmmm", "property": "Bader charges", "method": {"name": "r²SCAN, with Bader's analysis of the density", "program": "our DFT code", "known_error": "In our tests on over 100 crystals, our DFT code's and VASP's mean charges of an element differed by 0.01 e in the median, and by about 0.3 e at most, in perchlorates, where our DFT code's match a calculation with all the electrons."}, "notes": ["Sites are numbered by element in the order of the structure's list, and are given only where an element's atoms differ by 0.05 e or more.", "A Bader charge is not an oxidation state: in a salt it's usually smaller, and in an alloy it also counts how the atoms share the space.", "Our own script averages the atoms' charges, and gives any maximum of the density on a bond between two like atoms of a non-metal or metalloid to those atoms.", "Electrons between the atoms, as in an electride, count as an atom's unless the density has a maximum there."], "structure": {"cell": {"a": 5.216, "b": 8.394, "c": 14.487}, "sites": [["Nb", "8f", 0.25, 0.25, 0.25], ["Nb", "8g", 0.246, 0, 0], ["Ni", "8i", 0, 0, 0.1675], ["Ni", "16m", 0, 0.2494, 0.4162], ["Zn", "8i", 0, 0, 0.334]], "relaxed_in": "r²SCAN", "starting_structure": "a calculated one from the Alexandria database"}, "values": {"mean_charges_e": {"Nb": 0.96, "Ni": -0.57, "Zn": -0.22}, "charges_of_unlike_sites_e": {"Ni1": -0.6, "Ni2": -0.55}, "mean_basin_volumes_Å3": {"Nb": 13.6, "Ni": 13.1, "Zn": 12.6}}, "ground_state": {"method": "r²SCAN", "program": "our DFT code", "energy_above_hull_meV_per_atom": 64, "magnetic_order": "none"}, "run_times": {"this_property": ["Our DFT code, r²SCAN single point with Bader charges (12 atoms, 600 k-points): 22 s on 16 vCPUs (AMD EPYC)."]}}